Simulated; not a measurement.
{"formula": "Cu2ZrSe2S", "space_group": "C2/m", "property": "relaxed structure and formation energy", "method": {"name": "r²SCAN", "program": "dft", "known_error": "On compounds other than oxides and halides in our tests, it missed measured formation enthalpies by 0.06 eV per atom and volumes by 1.6% on average. Its competing phases and elements may have used any of our builds. Put on one zero, their energies agreed within 0.13 meV per atom in nine of ten, but about one magnetic run in fifty ended in another state."}, "notes": ["A learned potential took the relaxation's first steps, and DFT finished it. No distortion of lower symmetry was looked for, except any that an order of spins or orbitals brings, so the crystal may be unstable against one.", "The hull is built from a list of measured and predicted phases of these elements, in the same method. Most of those were relaxed by a learned potential and then loosely by DFT, which in a few left the potential's cell as it was.", "In our tests the cohesive energies of 22 transition metals missed by 0.4 eV per atom on average, and a compound carries its elements' errors in proportion.", "A label such as Cu1 counts that element's sites, in the structure's order.", "r²SCAN puts Cu's and Ag's filled d levels too high, so such a compound's gap is typically 0.6 to 1.1 eV too narrow, and can close."], "caution": "Some of these results are doubtful; see the notes after them.", "structure": {"cell": {"a": 19.306, "b": 3.839, "c": 6.833, "beta": 99.41}, "sites": [["Cu", "4i", 0.0487, 0, 0.1611], ["Cu", "4i", 0.2916, 0, 0.5632], ["Zr", "4i", 0.3537, 0, 0.9669], ["Se", "4i", 0.078, 0, 0.8173], ["Se", "4i", 0.2463, 0, 0.2172], ["S", "4i", 0.4096, 0, 0.6732]], "relaxed_in": "r²SCAN", "before_relaxation": {"source": "a calculated one from the Open Quantum Materials Database", "space_group": "C2/m", "cell": {"a": 19.326, "b": 3.842, "c": 6.885, "beta": 98.58}, "sites": [["Cu", "4i", 0.0482, 0, 0.1645], ["Cu", "4i", 0.2934, 0, 0.5579], ["Zr", "4i", 0.3536, 0, 0.9596], ["Se", "4i", 0.0796, 0, 0.8219], ["Se", "4i", 0.2463, 0, 0.216], ["S", "4i", 0.4113, 0, 0.6667]]}}, "values": {"formation_energy_eV_per_atom": -0.933, "energy_above_hull_meV_per_atom": 9, "cohesive_energy_eV_per_atom": 4.51, "band_gap_eV": 0.59, "gap_is_direct": false, "least_direct_gap_eV": 0.84, "density_g_per_cm3": 5.43, "volume_Å3_per_atom": 20.82, "magnetic_order": "none", "dimensions_of_bonding": 3, "is_polar": false, "nearest_neighbours_Å": {"Cu–S": 2.28, "Cu–Se": 2.38, "Zr–S": 2.43}, "neighbours": {"Cu1": "2 S at 2.31 Å, 2 Se at 2.47 and 2.50 Å, 1 Cu at 2.65 Å and 2 Zr at 2.92 Å [CuS₂Se₂ tetrahedron, angles 104 to 116°]", "Cu2": "1 S at 2.28 Å, 3 Se (1 at 2.38 and 2 at 2.61 Å), 2 Cu at 2.56 Å and 1 Zr at 2.82 Å [CuSSe₃ tetrahedron, angles 95 to 121°]", "Zr": "1 S at 2.43 Å, 5 Se (2 at 2.64, 2 at 2.86 and 1 at 2.90 Å) and 3 Cu (1 at 2.82 and 2 at 2.92 Å) [ZrSSe₅ octahedron, angles 76 to 102°]", "Se1": "2 Cu at 2.47 and 2.50 Å and 2 Zr at 2.64 Å", "Se2": "3 Cu (1 at 2.38 and 2 at 2.61 Å) and 3 Zr (2 at 2.86 and 1 at 2.90 Å)", "S": "3 Cu (1 at 2.28 and 2 at 2.31 Å) and 1 Zr at 2.43 Å"}, "shortest_distances_of_other_pairs_Å": {"Zr–Zr": 3.84}, "lowest_mixture_of_other_formulas": [{"formula": "Cu2ZrSe3", "space_group": "C2/m", "share_of_atoms": 0.5, "formation_energy_eV_per_atom": -0.888, "structure_is_by_analogy": true}, {"formula": "Cu2ZrSeS2", "space_group": "C2/m", "share_of_atoms": 0.5, "formation_energy_eV_per_atom": -0.985, "structure_is_from": "OQMD"}], "energy_above_that_mixture_meV_per_atom": 4}, "notes_on_the_results": {"notes": ["With a gap as narrow as this crystal's, r²SCAN can put the wrong valley lowest, as it does in Ge.", "Through its 2 Se and 2 S, Cu1 shares edges with 1 Cu and 2 Zr, and corners with 4 Cu (Cu–S–Cu 113 to 114°) and 2 Zr. Through its 3 Se and 1 S, Cu2 shares a face with 1 Zr, edges with 2 Cu, and corners with 4 Cu (Cu–Se/S–Cu 95 to 114°) and 7 Zr. Through its 5 Se and 1 S, Zr shares a face with 1 Cu, edges with 2 Cu and 4 Zr, and corners with 9 Cu.", "The formation energy is relative to fcc Cu, ω-Zr (lower in r²SCAN than its usual form), trigonal Se and orthorhombic S₈.", "The crystal lies 9 meV per atom above another structure of this formula, one from OQMD in space group C2/m too but with its atoms arranged differently. That structure has a formation energy of −0.941 eV per atom and 20.5 Å³ per atom, and is listed with 12 atoms in its primitive cell. On its own mesh of k-points, that structure's gap is 0.6 eV in r²SCAN (a full calculation, which looks between those k-points, may find it up to 1 eV narrower, or closed).", "No moments survive from a start with parallel spins.", "The band gap is indirect, from Γ to the zone-boundary point k = (0, 0, 0.5). The least direct gap lies at the zone-boundary point k = (0, 0, 0.5). Here k is in the reciprocal axes of the conventional cell."]}, "run_times": {"relaxation_and_ground_state": ["The learned potential PET-MAD, first guess at the structure, which DFT may not use (12 atoms): 10 s on 4 vCPUs (AMD EPYC).", "r²SCAN single point, 2 runs (12 atoms): 13 s (160 k-points) and 15 s (36 k-points, spin-polarised) on 4 vCPUs (AMD EPYC).", "r²SCAN relaxation (12 atoms, 100 k-points, 7 steps): 16 s on 16 vCPUs (AMD EPYC).", "r²SCAN single point with band energies (12 atoms, 96 k-points, bands at 146 k-points): 15 s on 16 vCPUs (AMD EPYC).", "r²SCAN single point with band energies (12 atoms, 96 k-points, bands at 27 k-points): 19 s on 4 vCPUs (AMD EPYC).", "Together these used 12 vCPU-minutes."]}}